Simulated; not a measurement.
{"formula": "Ba4NpHf3O12", "space_group": "Im-3m", "property": "altermagnetism and spin splitting", "method": {"name": "r²SCAN+U (U = 1 eV on Np)", "program": "dft", "known_error": "Its classing of a given order agreed with a second analysis for all 137 antiferromagnets in our tests, so it is as sure as the calculated order and structure."}, "notes": ["These values belong to the calculated collinear order, which may well not be the real one, and another order would have others.", "In the calculated order, spins are opposed in half of the Np–Np pairs at 7.35 Å and in 2/3 at 8.49 Å. The real crystal's pattern can be another.", "The values leave out spin–orbit coupling.", "The remaining notes are on the crystal's structure and ground state.", "The moments on neptunium are the spins alone, without the orbital moment, which opposes the spin and is usually as large or larger. The real moments on neptunium, and their order, may be quite different, or they may vanish.", "With spin–orbit coupling a gap in r²SCAN+U is usually too narrow, so it needn't be nearer the real one than the gap without.", "r²SCAN+U can choose the wrong magnetic order, or give one to a crystal that really has none."], "caution": "The crystal's structure or ground state is in some doubt; see the notes after the results.", "values": {"is_altermagnet": false, "largest_spin_moment_within_a_sphere_μB": 2.55}, "structure": {"cell": {"a": 8.488}, "sites": [["Ba", "8c", 0.25, 0.25, 0.25], ["Np", "2a", 0, 0, 0], ["Hf", "6b", 0, 0.5, 0.5], ["O", "12d", 0.25, 0, 0.5], ["O", "12e", 0.2591, 0, 0]], "relaxed_in": "r²SCAN+U (U = 1 eV on Np)", "starting_structure": "a calculated one from the Alexandria database"}, "ground_state": {"method": "r²SCAN+U", "program": "dft", "energy_above_hull_meV_per_atom": 25, "magnetic_order": "antiferromagnetic"}, "notes_on_the_results": {"notes": ["It isn't an altermagnet, since a translation takes one spin's atoms to the other's, which makes the two spins' bands the same at every k-point. None of the orders that were searched is one.", "The remaining notes are on the crystal's structure and ground state.", "The spins lie 7.4 Å or more apart and hardly couple, so they would be paramagnetic at all but the lowest temperatures.", "The ground state's band edges weren't searched for again with spin–orbit coupling, so its gap with that may be too wide."]}}